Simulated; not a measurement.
{"formula": "In2Te2Se", "space_group": "I4_1md", "property": "Seebeck coefficient against doping and temperature", "of": {"carriers": "holes"}, "method": {"name": "Boltzmann equation at a constant relaxation time, on HSE06's bands with spin–orbit coupling, as our own script fitted them to its levels and r²SCAN's", "program": "The DFT code and BoltzTraP2 26.3.1", "known_error": "In our only tests with gaps over 1 eV in r²SCAN, on three oxides and TiCoSb, whose gaps reach 2.2 eV, it fell short of all 14 measured coefficients, typically by a third."}, "notes": ["BoltzTraP2 interpolated the bands from 134 k-points that symmetry leaves distinct, and misses further points near the edges by about 1 meV.", "Each mass is that of one parabolic band with as many holes and the same conductivity or Seebeck coefficient.", "The values without an axis are for grains of all orientations side by side.", "While one sign of carrier conducts, the coefficient depends on how the relaxation time changes with energy, and not on its length. The second set of values has scattering in proportion to the density of states, which in doped crystals missed measurements by more, nearly always falling short, and sometimes had the wrong sign.", "Doping only moves the Fermi level in the static crystal's bands, which is crude at 10²¹ per cm³. Phonon drag and polarons are left out, and whether the crystal can be so doped or so heated isn't calculated.", "The remaining notes are on the crystal's structure and ground state.", "The gap in r²SCAN+rVV10 is typically 20 to 30% too narrow, by our tests.", "With spin–orbit coupling a gap in r²SCAN+rVV10 is usually too narrow, so it needn't be nearer the real one than the gap without."], "caution": "Some of these results are doubtful; see the notes after them.", "values": {"net_doping_per_cm3": [1e+18, 1e+19, 1e+20, 1e+21], "seebeck_coefficient_microvolt_per_K": {"300 K": [411, 228, 108, 56], "600 K": [564, 370, 207, 93], "900 K": [654, 457, 273, 116]}, "seebeck_coefficient_with_scattering_by_density_of_states_microvolt_per_K": {"300 K": [325, 144, 32, 27], "600 K": [444, 250, 93, 59], "900 K": [528, 332, 158, 83]}, "seebeck_coefficient_by_axis_microvolt_per_K": {"a": {"300 K": [411, 227, 109, 59], "600 K": [567, 374, 211, 96], "900 K": [658, 462, 278, 118]}, "c": {"300 K": [415, 230, 97, 1], "600 K": [534, 339, 163, 19], "900 K": [594, 396, 207, 40]}}, "conductivity_over_relaxation_time_1e18_per_ohm_m_s": {"300 K": [0.061, 0.58, 4.6, 39], "600 K": [0.048, 0.47, 4.3, 38], "900 K": [0.042, 0.42, 4.1, 36]}, "conductivity_over_relaxation_time_by_axis_1e18_per_ohm_m_s": {"a": {"300 K": [0.082, 0.78, 6.2, 56], "600 K": [0.065, 0.64, 6.0, 54], "900 K": [0.059, 0.59, 5.7, 52]}, "c": {"300 K": [0.018, 0.17, 1.4, 5.0], "600 K": [0.013, 0.13, 1.1, 4.5], "900 K": [0.0095, 0.094, 0.84, 3.9]}}, "undoped_seebeck_coefficient_microvolt_per_K": {"900 K": 15}, "undoped_seebeck_coefficient_with_scattering_by_density_of_states_microvolt_per_K": {"900 K": -172}, "undoped_seebeck_coefficient_by_axis_microvolt_per_K": {"a": {"900 K": 170}, "c": {"900 K": -699}}, "undoped_conductivity_over_relaxation_time_1e18_per_ohm_m_s": {"900 K": 0.0001}, "undoped_conductivity_over_relaxation_time_by_axis_1e18_per_ohm_m_s": {"a": {"900 K": 0.00013}, "c": {"900 K": 5.4e-05}}, "undoped_carriers_of_each_sign_per_cm3": {"900 K": 1200000000000000.0}, "fermi_level_below_the_valence_band_top_eV": {"300 K": [-0.06, 0.01, 0.12, 0.32], "600 K": [-0.19, -0.06, 0.08, 0.3], "900 K": [-0.35, -0.17, 0.02, 0.29]}, "conductivity_mass_in_electron_masses": {"300 K": [0.46, 0.49, 0.61, 0.73], "600 K": [0.59, 0.59, 0.65, 0.75], "900 K": [0.66, 0.67, 0.69, 0.78]}, "seebeck_mass_in_electron_masses": {"300 K": [0.53, 0.56, 0.85, 1.9], "600 K": [0.86, 0.89, 1.1, 1.7], "900 K": [1.2, 1.2, 1.3, 1.4]}, "highest_power_factor_over_relaxation_time_1e10_W_per_m_K2_s": {"300 K": 12, "600 K": 34, "900 K": 51}, "doping_at_that_power_factor_per_cm3": {"300 K": 9e+20, "600 K": 8e+20, "900 K": 7e+20}, "seebeck_coefficient_at_that_power_factor_microvolt_per_K": {"300 K": 60, "600 K": 107, "900 K": 142}, "with_a_coefficient_of_at_least_100_microvolt_per_K": {"highest_power_factor_over_relaxation_time_1e10_W_per_m_K2_s": {"300 K": 5.9}, "doping_at_that_power_factor_per_cm3": {"300 K": 1e+20}, "seebeck_coefficient_at_that_power_factor_microvolt_per_K": {"300 K": 100}}, "gap_of_these_bands_eV": 1.75}, "structure": {"cell": {"a": 7.917, "c": 12.769}, "sites": [["In", "8b", 0, 0.2413, 0], ["Te", "8b", 0, 0.2371, 0.2191], ["Se", "4a", 0, 0, 0.6315]], "relaxed_in": "r²SCAN+rVV10", "starting_structure": "a calculated one from the Alexandria database"}, "ground_state": {"method": "r²SCAN+rVV10", "program": "dft", "energy_above_hull_meV_per_atom": 83, "magnetic_order": "none"}, "notes_on_the_results": {"notes": ["The bands are r²SCAN's, corrected by a fit to HSE06's own levels at 35 k-points. Near the edges the fit misses a point that is left out of it by about 4 meV, on average.", "The bands have a gap of 1.75 eV, against a gap of 1.41 eV in r²SCAN with spin–orbit coupling.", "Within 0.3 eV of their top, the valence bands have maxima at Γ (one valley) and at Γ (one valley, 0.14 eV lower).", "The undoped values hang on the gap, and the coefficient above all on the assumption that electrons and holes have the same relaxation time. At 900 K the two sets disagree even in its sign, so the bands alone don't settle it. At 900 K they hold only for a perfect crystal, since a real one's defects can outnumber so few carriers. At 900 K the coefficient can be tens of μV/K off, since the sums count no state over 18 kT from the Fermi level. At 300 and 600 K the gap is too wide for the sums to give them.", "The highest power factor is sought among the dopings of 10¹⁷ to 10²¹ per cm³ that give the coefficient the carriers' own sign, and leave the Fermi level within 0.5 eV of the gap. At 300 K its coefficient is under 100 μV/K in size, so the carriers' own conduction of heat would leave a poor thermoelectric."]}, "run_times": {"this_property": ["r²SCAN single point, 2 runs (10 atoms): 15 s (3×3×3 k-mesh) and 34 s (5×5×5 k-mesh) on 4 vCPUs (AMD EPYC).", "r²SCAN single point with band energies, 2 runs (10 atoms, 3×3×3 k-mesh): 19 s (bands at 3 k-points) and 30 s (bands at 21 k-points) on 4 vCPUs (AMD EPYC).", "r²SCAN+SOC single point with band energies, 4 runs (10 atoms, 3×3×3 k-mesh): from 16 s (bands at 5 k-points) to 75 s (bands at 79 k-points) on 16 vCPUs, summing to 2.5 min.", "r²SCAN+SOC single point with band energies (10 atoms, 3×3×3 k-mesh, bands at 3 k-points): 48 s on 4 vCPUs (Intel Xeon).", "Gaussian-process model of a hybrid's correction to the bands, 3 runs: 2 s each on 4 vCPUs (AMD EPYC), summing to 6 s.", "HSE06+SOC single point with band energies, 3 runs (10 atoms, 16 k-points, light settings): from 3.7 min (bands at 9 k-points) to 6.3 min (bands at 12 k-points) on 32 vCPUs (Intel Xeon), summing to 14 min.", "BoltzTraP2, band interpolation and Boltzmann transport (10 atoms, 16 bands, 134 irreducible k-points): 8 s on 4 vCPUs (AMD EPYC).", "BoltzTraP2, band interpolation and search for valleys (10 atoms, 16 bands, 134 irreducible k-points): 7 s on 4 vCPUs (AMD EPYC).", "Together these used 8.6 vCPU-hours."]}}